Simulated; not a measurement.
{"formula": "BaFe3(CO3)4", "space_group": "R3", "property": "relaxed structure and formation energy", "method": {"name": "r²SCAN+U (U = 2.5 eV on Fe)", "program": "dft", "known_error": "On oxides and halides with a U in our tests, it missed measured formation enthalpies by 0.03 eV per atom and volumes by 1% on average. Its competing phases and elements may have used any of our builds. Put on one zero, their energies agreed within 0.13 meV per atom in nine of ten, but about one magnetic run in fifty ended in another state."}, "notes": ["A learned potential took the relaxation's first steps, and DFT finished it. No distortion of lower symmetry was looked for, except any that an order of spins or orbitals brings, so the crystal may be unstable against one.", "The hull is built from a list of measured and predicted phases of these elements, in the same method. Most of those were relaxed by a learned potential and then loosely by DFT, which in a few left the potential's cell as it was.", "The energies of the metals with a U, and of O₂, F₂ and Cl₂, each have a shift that is fitted to measured formation enthalpies.", "A label such as C1 counts that element's sites, in the structure's order.", "The formation energy is relative to bcc Ba, Fe's fitted energy, graphite and O₂'s fitted energy.", "Our list of phases has no other structure of this formula, so none was compared.", "Its gap is called direct or indirect in the zone of the magnetic cell, which is twice as large as the crystal's primitive cell and folds its bands.", "In our tests on oxides, the gap in r²SCAN with a U missed measured ones by 0.5 eV on average, and was about as often too wide as too narrow.", "r²SCAN+U can choose the wrong magnetic order, or give one to a crystal that really has none.", "With a U, an order of the d orbitals can distort a crystal far more than it really does."], "caution": "Some of these results are doubtful; see the notes after them.", "values": {"formation_energy_eV_per_atom": -1.796, "energy_above_hull_meV_per_atom": 46, "band_gap_eV": 3.14, "gap_is_direct": false, "least_direct_gap_eV": 3.17, "density_g_per_cm3": 3.99, "volume_Å3_per_atom": 11.32, "magnetic_order": "antiferromagnetic", "kind_of_order_is_decided_in_this_method": true, "net_moment_μB_per_formula_unit": 0.0, "dimensions_of_bonding": 3, "is_polar": true, "nearest_neighbours_Å": {"C–O": 1.27, "Fe–O": 2.07, "Ba–O": 2.61}, "neighbours": {"Ba": "9 O (3 at 2.61, 3 at 2.63 and 3 at 3.02 Å) [3 more O at 3.49 Å]", "Fe": "6 O at 2.07 to 2.26 Å [FeO₆ octahedron, angles 77 to 98°]", "C1 and C2": "3 O at 1.27 to 1.31 Å", "O1 and O3": "1 C at 1.27 Å, 1 Fe at 2.07 to 2.09 Å (C–O–Fe 132 to 148°) and 1 Ba at 2.61 to 2.63 Å", "O2": "1 C at 1.31 Å, 2 Fe at 2.16 and 2.26 Å and 1 Ba at 3.02 Å", "O4": "1 C at 1.29 Å and 2 Fe at 2.17 and 2.22 Å"}, "shortest_distances_of_other_pairs_Å": {"Ba–C": 3.12, "Fe–Fe": 3.43, "Ba–Fe": 3.86}, "lowest_mixture_of_other_formulas": [{"formula": "FeCO3", "space_group": "C2/c", "share_of_atoms": 0.75, "formation_energy_eV_per_atom": -1.61, "structure_is_from": "the Materials Project"}, {"formula": "BaCO3", "space_group": "Pnma", "share_of_atoms": 0.25, "formation_energy_eV_per_atom": -2.539, "structure_is_from": "the Materials Project"}], "energy_above_that_mixture_meV_per_atom": 46}, "structure": {"cell": {"a": 9.743, "c": 8.266}, "sites": [["Ba", "3a", 0, 0, 0], ["Fe", "9b", 0.0087, 0.55, 0.0281], ["C", "3a", 0, 0, 0.5325], ["C", "9b", 0.1227, 0.3401, 0.8643], ["O", "9b", 0.0033, 0.1936, 0.2234], ["O", "9b", 0.0121, 0.5918, 0.5425], ["O", "9b", 0.1135, 0.4362, 0.4961], ["O", "9b", 0.1335, 0.1318, 0.5331]], "relaxed_in": "r²SCAN+U (U = 2.5 eV on Fe)", "before_relaxation": {"source": "a calculated one from the Alexandria database", "space_group": "R32", "cell": {"a": 9.854, "c": 8.453}, "sites": [["Ba", "3a", 0, 0, 0], ["Fe", "9d", 0.5435, 0, 0], ["C", "3b", 0, 0, 0.5], ["C", "9e", 0.4545, 0, 0.5], ["O", "9e", 0.5883, 0, 0.5], ["O", "9e", 0.8675, 0, 0.5], ["O", "18f", 0.006, 0.2107, 0.1974]]}}, "notes_on_the_results": {"notes": ["The crystal's relaxation began in space group R32 with 20 atoms in the primitive cell, and didn't keep that symmetry.", "Through its 9 O, Ba shares edges with 3 Fe and 3 C, and corners with 6 Fe and 3 C. Through its 6 O, Fe shares edges with 1 Ba and 2 Fe, and corners with 2 Ba and 6 C. Through its 3 O, C1 shares corners with 6 Fe. Through its 3 O, C2 shares an edge with 1 Ba, and corners with 1 Ba and 4 Fe.", "Occupations of the d shells' natural orbitals, out of 1 for each spin, with U = 2.5 eV on Fe: Fe, majority 1.00 × 3, 0.99 × 2 and minority 0.99, 0.09, 0.08, 0.03, 0.02.", "The electrons with a U may settle in several states, and this is the lowest that a search found in this cell. The orbitals with a U have less symmetry than the starting structure, and the atoms were free to follow."]}, "run_times": {"relaxation_and_ground_state": ["The learned potential PET-OMat, first guess at the structure, which DFT may not use (20 atoms): 11 s on 4 vCPUs (AMD EPYC).", "r²SCAN+U single point, 8 runs (20 atoms): from 12 s (54 k-points, light settings) to 59 s (54 k-points, spin-polarised) on 4 vCPUs (AMD EPYC), summing to 4.9 min.", "r²SCAN+U single point, 13 runs (spin-polarised): from 12 s (40 atoms, 12 k-points, light settings) to 2.3 min (40 atoms, 88 k-points) on 16 vCPUs (AMD EPYC), summing to 9.4 min.", "r²SCAN+U search for the lowest filling of the orbitals, 2 runs (20 atoms, 3×3×3 k-mesh, spin-polarised, light settings): 3.5 to 7.8 min each on 4 vCPUs (AMD EPYC).", "r²SCAN+U search for the lowest filling of the orbitals (40 atoms, 8 k-points, spin-polarised, light settings): 29 s on 16 vCPUs (AMD EPYC).", "r²SCAN+U relaxation, 2 runs (20 atoms, 54 k-points, spin-polarised): 17 s (2 steps) and 42 s (8 steps) on 16 vCPUs (AMD EPYC).", "r²SCAN+U single point with band energies, 3 runs (40 atoms, 88 k-points, spin-polarised): from 94 s (bands at 17 k-points) to 3.5 min (bands at 116 k-points) on 16 vCPUs (AMD EPYC), summing to 7.9 min.", "Together these used 6.1 vCPU-hours."]}}